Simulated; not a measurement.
{"formula": "HgAs2", "space_group": "P-3m1", "property": "electronic permittivity and Born charges", "method": {"name": "HSE06 perturbation theory, with the ions held, on the structure from r²SCAN+rVV10", "program": "dft", "known_error": "In our tests of HSE06 on 19 crystals without moments, the electronic permittivity was typically 2% from the measured one, and at worst 35% too low."}, "notes": ["The indices and the reflectance, at normal incidence, hold well below the gap and above the vibrations, and the polarisability is by Clausius and Mossotti's relation. A single permittivity is a mean over directions, and the single index and the reflectance follow from the mean electronic permittivity. The principal indices are listed lowest first, and the birefringence is their spread.", "Tensors have x along a and y in the plane of a and b, and a Born tensor is that of the atom at its site's listed position, with a row for each direction of the field.", "The structure's stability wasn't tested in HSE06.", "The values leave out spin–orbit coupling.", "The remaining notes are on the crystal's structure and ground state.", "With spin–orbit coupling a gap in r²SCAN+rVV10 is usually too narrow, so it needn't be nearer the real one than the gap without."], "caution": "Some of these results are doubtful; see the notes after them.", "values": {"electronic_permittivity": 12.9, "refractive_index": 3.59, "principal_refractive_indices": [3.303, 3.723, 3.723], "birefringence": 0.421, "reflectance_below_the_gap": 0.318, "electronic_polarisability_Å3_per_formula_unit": 15.4, "electronic_permittivity_tensor": [[13.9, 0, 0], [0, 13.9, 0], [0, 0, 10.9]], "born_charges_e": [{"site": "Hg", "mean": 0.01, "tensor": [[0.06, 0, 0], [0, 0.06, 0], [0, 0, -0.11]]}, {"site": "As", "mean": 0.0, "tensor": [[-0.03, 0, 0], [0, -0.03, 0], [0, 0, 0.05]]}]}, "structure": {"cell": {"a": 3.551, "c": 7.384}, "sites": [["Hg", "1a", 0, 0, 0], ["As", "2d", "1/3", "2/3", 0.4067]], "relaxed_in": "r²SCAN+rVV10", "starting_structure": "a calculated one from the Alexandria database"}, "ground_state": {"method": "r²SCAN+rVV10", "program": "dft", "energy_above_hull_meV_per_atom": 38, "magnetic_order": "none"}, "notes_on_the_results": {"notes": ["Where the gap without exact exchange is narrow or closed, as it is here, HSE06's electronic permittivity can be far off.", "The remaining notes are on the crystal's structure and ground state.", "In r²SCAN+rVV10, a gap as narrow as this crystal's is often half the real one, or less."]}, "run_times": {"this_property": ["HSE06 single point (3 atoms, 108 k-points): 8 s on 16 vCPUs (AMD EPYC).", "HSE06 DFPT permittivity and Born charges with their ground state (3 atoms, 108 k-points, 2,048-point k-mesh for the field's response in a reduced basis, 4,000-point k-mesh for the sum of the electric susceptibility, 32-point k-mesh for the exact exchange in that response): 29 min on 16 vCPUs (AMD EPYC).", "Together these used 7.7 vCPU-hours."]}}